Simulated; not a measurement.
{"formula": "Pt2Ge", "space_group": "P-62m", "property": "relaxed structure and ground state", "method": {"name": "PBEsol", "program": "dft", "in_general": "The crystal is relaxed with density functional theory in a plane-wave PAW code, using PBEsol, a GGA functional, with spin. DFT starts from a learned potential's guess (PET-MAD or PET-OMat) where that lies near the starting structure, and from the starting structure too where the guess goes far. A few collinear magnetic orders are tried wherever a moment survives, and the relaxation keeps the starting symmetry unless such an order lowers it. All this is at 0 K, for perfectly ordered crystals, without zero-point energy, spin–orbit coupling, a Hubbard U or long-range dispersion forces."}, "structure": {"cell": {"a": 6.756, "c": 3.464}, "sites": [["Pt", "3f", 0.3772, 0, 0], ["Pt", "3g", 0.7152, 0, 0.5], ["Ge", "1a", 0, 0, 0], ["Ge", "2d", "1/3", "2/3", 0.5]], "relaxed_in": "PBEsol", "starting_structure": "a calculated one from the Materials Project", "before_relaxation": {"space_group": "P-62m", "cell": {"a": 6.744, "c": 3.541}, "sites": [["Pt", "3f", 0.3782, 0, 0], ["Pt", "3g", 0.7169, 0, 0.5], ["Ge", "1a", 0, 0, 0], ["Ge", "2d", "1/3", "2/3", 0.5]]}}, "values": {"volume_Å3_per_atom": 15.21, "density_g_per_cm3": 16.84, "formation_energy_eV_per_atom": -0.377, "band_gap_eV": 0.0, "magnetic_order": "none"}, "notes_on_the_results": {"notes": ["Relaxed Pt₂Ge: space group P-62m, 9 atoms in the primitive cell, 15.21 Å³ per atom, 16.84 g/cm³", "Neighbours: Pt1 has 5 Ge (1 at 2.55 and 4 at 2.74 Å) and 6 Pt (2 at 2.87 and 4 at 2.88 Å). Pt2 has 4 Ge (2 at 2.43 and 2 at 2.59 Å) and 6 Pt (2 at 2.87 and 4 at 2.88 Å). Ge1 has 9 Pt (3 at 2.55 and 6 at 2.59 Å) [tricapped trigonal prism]. Ge2 has 9 Pt (3 at 2.43 and 6 at 2.74 Å). The shortest Ge–Ge distance is 3.46 Å.", "Formation energy: −0.377 eV per atom, from fcc Pt (space group Fm-3m) and Ge (space group Fd-3m).", "Magnetism: no moments. No lower state came from starting with parallel spins.", "Band gap (PBEsol): none, so it is a metal. Its electrons could fill whole bands, but these overlap the next by at least 1.29 eV. The density of states at the Fermi level, averaged over about 0.1 eV, is 0.19 per eV per atom."]}, "run_times": {"this_calculation": ["PBEsol single point, 5 runs (9 atoms): from 11 s (112 k-points, spin-polarised) to 30 s (896 k-points) on 4 vCPUs (Intel Xeon), summing to 94 s.", "PBEsol relaxation (9 atoms, 396 k-points, 6 steps): 27 s on 4 vCPUs (Intel Xeon).", "PBEsol single point with band energies (9 atoms, 396 k-points, bands at 158 k-points): 32 s on 4 vCPUs (Intel Xeon).", "Together these used 10 vCPU-minutes."]}}